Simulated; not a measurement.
{"formula": "Bi3AuSe2", "space_group": "P-3m1", "property": "Mössbauer parameters", "of": {"nucleus": "197Au"}, "method": {"name": "r²SCAN+rVV10", "program": "dft", "known_error": "Those of linear gold(I) were 11 to 38% too small, and those of square-planar gold(III) up to 1.9 mm/s off, most of all where the measured one is near zero."}, "notes": ["Spin–orbit coupling is left out, which can move the gradients at and beside Bi and Au. In our tests it moved some heavy elements' by next to nothing, and Bi's in Bi₂Se₃ by over half.", "The line was fitted to shifts from −1.47 to +2.45 mm/s, so one outside that range may be further off."], "caution": "Some of these results are doubtful; see the notes after them.", "structure": {"cell": {"a": 4.134, "c": 22.514}, "sites": [["Bi", "2c", 0, 0, 0.1307], ["Bi", "2d", "1/3", "2/3", 0.3057], ["Bi", "2d", "1/3", "2/3", 0.5546], ["Au", "2c", 0, 0, 0.3762], ["Se", "2d", "1/3", "2/3", 0.0607], ["Se", "2d", "1/3", "2/3", 0.7842]], "relaxed_in": "r²SCAN+rVV10", "starting_structure": "a calculated one, made by putting other elements into a structure from the Materials Project or the Crystallography Open Database and relaxing it with the learned potential PET-OMat"}, "values": {"sites": {"Au": {"isomer_shift_mm_per_s": null, "quadrupole_splitting_mm_per_s": 0.03}}}, "ground_state": {"method": "r²SCAN+rVV10", "program": "dft", "energy_above_hull_meV_per_atom": 43, "magnetic_order": "none"}, "notes_on_the_results": {"notes": ["The parameters are for atoms at rest. Velocities are for the γ ray of 77.3 keV. The splitting has the sign of eQVzz, for the ground level's tabulated quadrupole moment Q of +547 mb (Stone, IAEA, INDC(NDS)-0833, 2021).", "At Au the isomer shift comes out as +4.17 mm/s.", "At Au, a coarser mesh of k-points changes the quadrupole splitting by 0.02 mm/s.", "So its gradient, in 10²¹ V/m², isn't given as a value: Vzz = +0.30 along c and η = 0.", "By Löwdin's projections in the DFT code, Au's d orbitals hold 9.60 electrons, and dxy + dx²−y² − (dxz + dyz)/2 − dz² is 0.00, with z along the axis of Vzz. These counts move charge from anions to cations, so they compare only between sites with like neighbours, and to about 0.03 electron. A positive imbalance makes Vzz more positive, but uneven p orbitals, which aren't counted, often outweigh it.", "The isomer shift is against a source in Pt, from the density at the nucleus by a straight line that is fitted to the measured shifts of 12 sites. It misses those by nearly a fifth of their range, so the shift isn't given as a value.", "The remaining notes are on the crystal's structure and ground state.", "The crystal's relaxation moved far from the starting structure.", "Spin–orbit coupling takes the ground state's density of states at the Fermi level from 0.40 to 0.52 per eV per atom."]}, "run_times": {"this_property": ["r²SCAN+rVV10 single point with electric field gradients (12 atoms, 675 k-points): 56 s on 4 vCPUs (Intel Xeon).", "r²SCAN+rVV10 single point with electric field gradients on a coarser k-mesh as a check (12 atoms, 288 k-points): 1.7 min on 4 vCPUs (Intel Xeon).", "r²SCAN+rVV10 single point (12 atoms, 288 k-points): 25 s on 16 vCPUs (Intel Xeon).", "Together these used 17 vCPU-minutes."]}}